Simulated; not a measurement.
{"formula": "Rh2SbAs", "space_group": "Pmc2_1", "property": "orbital make-up of the electronic states", "method": {"name": "r²SCAN, with Löwdin's projections of the states", "program": "our DFT code", "known_error": "In our tests on 61 crystals, our DFT code and VASP agreed within 0.05 eV on a centre and 1 point on a share nine times in ten, but another choice of orbitals often changes a share by 10 to 60% of itself, and typically moves a centre by 0.1 eV, or by 0.3 for an early metal's d and 0.7 for a metal's p."}, "notes": ["Our DFT code projects the states on free atoms' orbitals, made orthogonal by Löwdin's method, and our own script averages over energy, so counts and shares are approximate.", "A shell's centre is the mean energy of the middle 80% of its filled states, over all its element's atoms, and its marks are the means around their 10% and 90% points. Its count includes its share of the bonds, so a formally empty shell has one too.", "Energies are from the Fermi level, and states are counted down to −12 eV, or −17 for Sb 5s, Sb 5p, As 4s and As 4p. A shell may have gaps between its marks, so its centre is a mean and needn't be a level. Weight in a distant band can pull a mark far out, and the centre too.", "Densities of states are of both spins, and are converged to about 5%, except beside narrow peaks and in dips. Those at the Fermi level are averaged over about 0.1 eV, so beside a steep edge they take in its tail.", "The rest of the states lies in shells that aren't named, such as most elements' outer s, or in no orbital, as between the atoms. Most metals' empty p shells aren't projected on, so their neighbours' counts and shares take in part of that weight.", "These states are calculated without spin–orbit coupling, which would split Sb 5p."], "values": {"filled_shells": {"Rh 4d": {"electrons_per_atom": 8.4, "centre_eV": -3.14, "lower_mark_eV": -5.4, "upper_mark_eV": -1.4}, "Sb 5s": {"electrons_per_atom": 1.6, "centre_eV": -10.48, "lower_mark_eV": -11.8, "upper_mark_eV": -5.5}, "Sb 5p": {"electrons_per_atom": 3.1, "centre_eV": -4.51, "lower_mark_eV": -7.0, "upper_mark_eV": -1.6}, "As 4s": {"electrons_per_atom": 1.7, "centre_eV": -12.08, "lower_mark_eV": -13.2, "upper_mark_eV": -6.6}, "As 4p": {"electrons_per_atom": 3.3, "centre_eV": -4.66, "lower_mark_eV": -6.7, "upper_mark_eV": -1.6}}, "states_at_the_fermi_level_per_eV_per_atom": 0.41, "mean_states_per_eV_per_atom_in_ranges_from_the_fermi_level": {"−1.5 to 0 eV": 0.45, "−0.3 to 0 eV": 0.37, "0 to 0.3 eV": 0.4, "0 to 1.5 eV": 0.51}, "shares_at_the_fermi_level_percent": {"Rh 4d": 62, "As 4p": 13, "Sb 5p": 13, "As 4s": 6, "Sb 5s": 3, "the rest": 3}, "states_at_the_fermi_level_per_eV_per_atom_of_its_element": {"Rh 4d": 0.5, "Sb 5s": 0.049, "Sb 5p": 0.21, "As 4s": 0.099, "As 4p": 0.21}}, "structure": {"cell": {"a": 3.715, "b": 6.42, "c": 5.806}, "sites": [["Rh", "2a", 0, 0.0427, 0], ["Rh", "2b", 0.5, 0.4202, 0.015], ["Sb", "2a", 0, 0.3389, 0.689], ["As", "2b", 0.5, 0.1466, 0.2879]], "relaxed_in": "r²SCAN", "starting_structure": "a calculated one from the Open Quantum Materials Database"}, "ground_state": {"method": "r²SCAN", "program": "our DFT code", "energy_above_hull_meV_per_atom": 42, "magnetic_order": "none"}, "notes_on_the_results": {"notes": ["Within 1.5 eV of the Fermi level the density of states, per eV and atom and averaged over about 0.1 eV, is highest (1.34) at the lower end of that range. Within 1.5 eV of the Fermi level it is lowest (0.18) at −0.70 eV.", "The remaining notes are on the crystal's structure and ground state.", "Another structure of this formula, one from Alexandria in space group P2_1/c, lies 11 meV per atom below the crystal."]}, "run_times": {"this_property": ["Our DFT code, r²SCAN single point with density of states (8 atoms, 360 k-points, 2,160-point k-mesh for the density of states): 59 s on 16 vCPUs (Intel Xeon)."]}}